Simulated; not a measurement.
{"formula": "Ru2Ge3", "space_group": "P-4c2", "property": "vacancy", "of": {"defect": "Ge vacancy", "charge": 0}, "method": {"name": "r²SCAN supercell, relaxed in a fixed cell", "program": "dft", "known_error": "In 25 pure metals the vacancy's energy was 0.3 eV from the measured one on average and up to 1.1 eV off, and five vacancies other than O's in compounds with a gap were 0.2 to 1.1 eV too low; no alloy or metallic compound was checked, and of magnetic compounds only two oxides, whose O vacancies were 0.3 and 0.9 eV too high."}, "notes": ["Only the neutral defect was calculated, though in a crystal with a gap a charged one may cost less.", "An element's sites are numbered in the order in which the structure lists them.", "The remaining notes are on the crystal's structure and ground state.", "A real form can lie above another if it is made at high pressure or temperature. DFT can also misrank two forms, as r²SCAN puts rutile above anatase, and hcp Co above bcc.", "In an intermetallic compound, boride, carbide or silicide of a transition metal, the gap in r²SCAN can be too wide as well as too narrow."], "structure": {"cell": {"a": 5.736, "c": 9.278}, "sites": [["Ru", "2a", 0, 0, 0.25], ["Ru", "2d", 0.5, 0.5, 0], ["Ru", "4i", 0, 0.5, 0.1233], ["Ge", "4e", 0.3265, 0.3265, 0.25], ["Ge", "8j", 0.1517, 0.2823, 0.9143]], "relaxed_in": "r²SCAN", "starting_structure": "a calculated one from the Materials Project"}, "values": {"formation_energy_with_its_atom_put_in_its_element_eV": null, "element_as": null, "change_of_net_moment_muB": null}, "ground_state": {"method": "r²SCAN", "program": "dft", "energy_above_hull_meV_per_atom": 6, "magnetic_order": "none"}, "notes_on_the_results": {"notes": ["Its energy isn't settled. The electrons or holes that it frees crowd the bands of so small a supercell, which can make its energy far too high. In a supercell of 80 atoms that repeats every 11.5 Å, the calculation gave 2.26 eV for the vacancy on Ge1, against Ge (space group Fd-3m). That is after 1.22 eV was taken off, by an estimate, for electrons or holes that crowd the bands. A lone vacancy's energy in this crystal may be very different, so nothing here counts as a value. A learned potential (PET-OMat) gave DFT its first guess.", "The remaining notes are on the crystal's structure and ground state.", "The crystal lies 6 meV per atom above another structure of this formula, one from the Materials Project in space group Pbcn."]}, "run_times": {"this_property": ["The learned potential PET-OMat, relaxations of a supercell with a vacancy (79 atoms, 2 defect positions): 87 s on 16 vCPUs (Intel Xeon).", "r²SCAN relaxation in a fixed cell, 8 runs (2×2×2 k-mesh): from 57 s (80 atoms, 5 steps) to 4.7 min (79 atoms, spin-polarised, 8 steps) on 16 vCPUs (AMD EPYC), summing to 17 min.", "r²SCAN single point, 13 runs (79 atoms): from 26 s (2×2×2 k-mesh) to 8.2 min (2×2×2 k-mesh, spin-polarised) on 16 vCPUs (AMD EPYC), summing to 30 min.", "r²SCAN single point (20 atoms, 32 k-points): 16 s on 4 vCPUs (AMD EPYC).", "Together these used 13 vCPU-hours.", "Its runs, timed or not, include those on the perfect crystal, but not any shared ones behind its element's energy."]}}